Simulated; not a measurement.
{"material": "amorphous Hf₇₆Zr₁₁Si₇Ti₆ oxide", "family": "amorphous high-κ oxides", "design": {"base": "Hf", "second": "Si", "second_percent": 7, "third": "Zr", "third_percent": 11, "fourth": "Ti", "fourth_percent": 6, "nitrogen": 0}, "nominal_atomic_percent": {"Hf": 25.33, "O": 66.67, "Si": 2.33, "Ti": 2.0, "Zr": 3.67}, "method": "One cell of this glass, which learned potentials quenched from the melt and DFT then relaxed. One cell's values scatter about the glass's. Springs kept the hot anions from pairing. So fast a quench leaves more disorder than a real glass has, and the composition may really crystallise or unmix. VASP then calculated the cells in r²SCAN+rVV10 at one k-point, without spin. A cell counts as relaxed if no force is over 0.15 eV/Å. A learned potential proposes how the ions follow a strain or a field, and directions in which it slides are pinned. That can leave one cell's modulus a fifth too high. The moduli are Voigt's averages, an upper bound. Neighbours are counted within 1.32 times the cation's usual distance to its three nearest anions, and their means are over the cations. The mean bond length averages each kind of bond's median. The formation energy is from the elements' crystals and molecules, whose runs had their own cutoff and k-meshes, with no correction. The electrons' responses are plain r²SCAN's. The spectrum is of independent electrons on a finer mesh, with the empty bands raised by HSE06's shift. Tauc's line is fitted where α is 30,000 to 200,000 per cm, and no gap is given where it ends well below the cells' lowest transitions. The index is at 633 nm, from ε∞ in a finite field, with that spectrum's dispersion.", "check_against_measurements": {"summary": "Against measurements on dense films and bulk glasses of oxides and oxynitrides, this method's mean error, and its root-mean-square error in a change, were: density 1% low and 5% (45 cases); Young's modulus 18% low and 21% (29 cases); index 1% high and 3% (34 cases); dielectric constant κ 3% low and 37% (76 cases); Tauc gap 13% low and 23% (31 cases, and 1 with no value). Over amorphous materials of all sorts, they were 1% high and 2% for 50 bond lengths, and 1% high and 13% for 53 coordination numbers. No formation energy or thermal conductivity was compared.", "properties": {"density": {"bar": "met", "least_change_taken_as_resolved": "12%"}, "Young's modulus": {"bar": "missed, with an error in a change of 21% (23% among films), against a bar of 11% and 64% for predicting no change", "least_change_taken_as_resolved": "26%"}, "refractive index": {"bar": "missed, with an error in a change of 4.1% among films, against a bar of 3.5% and 19% for predicting no change", "least_change_taken_as_resolved": "7%"}, "dielectric constant κ": {"bar": "missed, with an error in a change of 37% (45% among films), against a bar of 15% and 90% for predicting no change", "least_change_taken_as_resolved": "57%"}, "Tauc gap": {"bar": "missed, with an error in a change of 23%, against a bar of 9% and 39% for predicting no change", "least_change_taken_as_resolved": "26%"}, "mean bond length": {"bar": "missed, with an error in a change of 2.7% among films, against a bar of 2% and 22% for predicting no change", "least_change_taken_as_resolved": "4%"}, "mean coordination number": {"bar": "missed, with an error in a change of 13% (15% among films), against a bar of 10% and 69% for predicting no change", "least_change_taken_as_resolved": "17%"}}}, "atoms_in_the_cell": {"Hf": 25, "O": 66, "Si": 2, "Ti": 2, "Zr": 4}, "density_g_per_cm3": 7.857, "youngs_modulus_gpa": 143.148, "mean_coordination": 6.121, "mean_bond_length_angstrom": 2.076, "formation_energy_ev_per_atom": -3.63, "static_dielectric_constant": 16.406, "refractive_index": 2.037, "tauc_gap_ev": 4.831, "bulk_modulus_gpa": 116.189, "shear_modulus_gpa": 55.284, "electronic_dielectric_constant": 4.03, "hse06_gap_between_levels_at_gamma_ev": 4.652, "failures": [], "structure_from_the_learned_potential": {"cubic_cell_side_angstrom": 10.851, "positions_angstrom": {"Hf": [[6.359, 0.49, 3.566], [2.917, 9.227, 7.174], [1.693, 4.061, 2.68], [0.22, 9.233, 5.367], [3.023, 10.569, 0.672], [7.289, 2.245, 8.341], [2.113, 5.287, 8.064], [3.448, 1.643, 8.223], [4.272, 6.854, 1.693], [7.838, 3.476, 5.478], [1.316, 6.826, 0.254], [2.736, 6.512, 4.626], [5.558, 3.378, 2.447], [3.346, 3.584, 0.026], [10.592, 5.212, 5.763], [6.965, 6.077, 3.195], [8.317, 7.406, 6.39], [4.507, 3.679, 5.676], [0.417, 10.232, 9.092], [10.787, 7.116, 3.061], [9.626, 4.959, 9.054], [10.341, 1.879, 3.77], [6.766, 8.996, 0.703], [10.781, 1.834, 0.349], [3.118, 0.806, 4.339]], "O": [[8.676, 2.184, 6.831], [5.17, 7.425, 10.666], [10.413, 3.138, 2.213], [4.471, 7.331, 3.732], [9.944, 0.552, 1.979], [8.007, 1.647, 4.309], [9.127, 6.877, 8.206], [0.873, 9.068, 7.28], [0.36, 5.491, 1.56], [2.759, 0.276, 2.45], [0.56, 8.097, 1.555], [8.495, 5.297, 6.061], [1.489, 2.224, 3.842], [7.566, 4.159, 2.269], [6.185, 4.38, 4.403], [1.563, 6.124, 6.353], [4.69, 10.139, 6.689], [5.358, 3.262, 0.203], [7.582, 10.199, 2.339], [4.716, 10.228, 3.92], [2.891, 7.152, 8.801], [9.858, 3.486, 4.849], [8.907, 6.309, 2.758], [0.282, 8.251, 9.908], [5.268, 10.344, 0.47], [3.164, 5.606, 0.151], [5.387, 5.341, 2.018], [10.493, 1.2, 9.363], [6.232, 2.984, 6.666], [0.138, 4.393, 7.544], [6.352, 7.655, 2.056], [2.72, 3.382, 8.903], [4.155, 9.262, 9.016], [4.944, 2.038, 4.062], [6.521, 8.258, 7.031], [10.08, 7.17, 5.265], [9.749, 3.516, 10.578], [1.409, 8.021, 4.248], [9.842, 9.099, 3.379], [7.202, 8.704, 9.652], [7.378, 1.403, 10.236], [7.464, 0.214, 7.722], [2.254, 0.104, 8.304], [5.354, 1.312, 8.74], [10.422, 0.348, 5.12], [0.76, 5.343, 4.038], [2.212, 10.276, 5.44], [1.161, 10.822, 0.094], [9.107, 6.157, 10.688], [6.194, 1.562, 1.84], [1.536, 2.98, 0.714], [3.549, 3.416, 2.074], [8.917, 9.04, 0.738], [3.195, 4.508, 4.376], [6.994, 7.287, 4.793], [9.191, 9.231, 6.27], [9.403, 9.626, 8.82], [2.962, 8.371, 0.357], [2.527, 6.227, 2.494], [0.777, 5.573, 9.621], [3.603, 1.392, 10.542], [3.705, 7.775, 6.049], [6.984, 10.165, 5.082], [3.408, 2.021, 6.235], [7.911, 4.054, 8.707], [3.876, 4.853, 7.067]], "Si": [[3.867, 7.901, 9.856], [9.219, 9.907, 2.117]], "Ti": [[9.268, 8.129, 9.718], [5.729, 1.41, 10.847]], "Zr": [[8.5, 0.254, 6.003], [6.1, 9.761, 8.24], [9.269, 4.718, 1.313], [5.386, 8.65, 5.162]]}}, "structure_relaxed_by_dft": {"cubic_cell_side_angstrom": 10.845, "positions_angstrom": {"Hf": [[6.346, 0.492, 3.57], [2.909, 9.215, 7.171], [1.696, 4.046, 2.683], [0.22, 9.22, 5.362], [3.028, 10.568, 0.663], [7.297, 2.236, 8.326], [2.107, 5.283, 8.055], [3.455, 1.629, 8.221], [4.268, 6.859, 1.697], [7.838, 3.474, 5.464], [1.31, 6.826, 0.26], [2.741, 6.5, 4.631], [5.551, 3.382, 2.446], [3.341, 3.592, 0.018], [10.587, 5.208, 5.756], [6.947, 6.079, 3.194], [8.304, 7.399, 6.39], [4.512, 3.68, 5.673], [0.414, 10.228, 9.092], [10.78, 7.099, 3.063], [9.627, 4.955, 9.051], [10.329, 1.873, 3.767], [6.752, 8.997, 0.707], [10.772, 1.827, 0.352], [3.12, 0.809, 4.349]], "O": [[8.679, 2.187, 6.814], [5.174, 7.436, 10.669], [10.403, 3.127, 2.205], [4.49, 7.296, 3.738], [9.936, 0.543, 1.983], [8.004, 1.645, 4.299], [9.119, 6.87, 8.203], [0.87, 9.061, 7.278], [0.362, 5.483, 1.565], [2.786, 0.287, 2.443], [0.554, 8.1, 1.556], [8.488, 5.296, 6.054], [1.49, 2.209, 3.838], [7.552, 4.15, 2.275], [6.175, 4.383, 4.405], [1.554, 6.117, 6.343], [4.679, 10.139, 6.685], [5.354, 3.264, 0.198], [7.572, 10.2, 2.336], [4.708, 10.217, 3.933], [2.89, 7.152, 8.786], [9.852, 3.487, 4.838], [8.897, 6.294, 2.765], [0.277, 8.249, 9.905], [5.249, 10.339, 0.486], [3.163, 5.618, 0.148], [5.379, 5.339, 2.014], [10.461, 1.195, 9.358], [6.229, 2.987, 6.667], [0.139, 4.389, 7.543], [6.341, 7.66, 2.066], [2.747, 3.39, 8.879], [4.148, 9.265, 9.015], [4.941, 2.039, 4.062], [6.518, 8.259, 7.031], [10.076, 7.161, 5.259], [9.765, 3.522, 10.569], [1.412, 8.001, 4.25], [9.835, 9.082, 3.385], [7.191, 8.726, 9.644], [7.381, 1.408, 10.236], [7.483, 0.207, 7.721], [2.252, 0.1, 8.313], [5.364, 1.283, 8.727], [10.414, 0.346, 5.107], [0.766, 5.332, 4.033], [2.196, 10.271, 5.437], [1.155, 10.833, 0.098], [9.112, 6.153, 10.689], [6.176, 1.557, 1.839], [1.535, 2.977, 0.704], [3.544, 3.419, 2.06], [8.905, 9.022, 0.743], [3.193, 4.49, 4.36], [6.996, 7.286, 4.792], [9.187, 9.218, 6.26], [9.392, 9.619, 8.814], [2.954, 8.373, 0.352], [2.52, 6.229, 2.494], [0.782, 5.572, 9.613], [3.603, 1.405, 10.52], [3.699, 7.771, 6.045], [6.977, 10.16, 5.08], [3.416, 2.018, 6.233], [7.916, 4.047, 8.697], [3.873, 4.884, 7.037]], "Si": [[3.868, 7.897, 9.848], [9.21, 9.89, 2.121]], "Ti": [[9.253, 8.122, 9.713], [5.728, 1.417, 10.844]], "Zr": [[8.502, 0.25, 5.995], [6.089, 9.777, 8.239], [9.265, 4.711, 1.321], [5.388, 8.635, 5.169]]}}, "run_times": ["melt and quench on the learned potential PET-MAD-S 1.6 (with VASP's single points, to correct its pressure), 6 runs (99 to 102 atoms): 6,483 to 7,945 s each on 4 vCPUs (AMD EPYC).", "r²SCAN+rVV10 relaxation in VASP, 6 runs (99 to 102 atoms): 347 to 5,241 s each on 16 vCPUs (AMD EPYC, Intel Xeon).", "r²SCAN response to a field in VASP, 4 runs (99 to 102 atoms): 1,758 to 2,699 s each on 16 vCPUs (AMD EPYC).", "r²SCAN+rVV10 force constants in VASP, 4 runs (99 to 102 atoms): 718 to 1,250 s each on 16 vCPUs (AMD EPYC, Intel Xeon).", "r²SCAN+rVV10 elastic constants in VASP, 6 runs (99 to 102 atoms): 1,167 to 1,850 s each on 16 vCPUs (AMD EPYC, Intel Xeon).", "HSE06 levels in VASP, 4 runs (99 to 102 atoms): 203 to 352 s each on 16 vCPUs (AMD EPYC, Intel Xeon).", "r²SCAN optical spectrum in VASP, 4 runs (99 to 102 atoms): 822 to 1,196 s each on 16 vCPUs (AMD EPYC, Intel Xeon)."]}